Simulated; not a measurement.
{"step": "HCOOH* → HCOO* + H*", "covered_by": "acac*, 3 in the cell, or 1.6 a nm²", "abbreviations": {"acac": "acetylacetonate, C5H7O2"}, "face": "Ir(211)", "about": "Part of a network of reactions for the thermal atomic layer deposition of Ir on itself. The slab was cut from the crystal at rev-vdW-DF2's lattice (a = 3.859 Å), and is 8.5 Å thick, with its lowest 50% of atoms held. It has (111) terraces three atoms wide, between (100) steps. In rev-vdW-DF2's tests of this slab with Cl, CO and an adatom, a finer k-mesh than the energies' moved an energy of adsorption by up to 0.008 eV (0.4%), a wider cell (where the site was the same) by 0.009 eV (0.5%), and more held layers by 0.02 eV (1.2%), where the percentages are of those energies' mean size.", "method": "Plane-wave PAW DFT in our DFT code. rev-vdW-DF2 made the structures and vibrations, from starts that learned potentials proposed, and r²SCAN+rVV10, optB88-vdW and RPBE are single points on those structures. optB88-vdW is close kin to rev-vdW-DF2, so their agreement shows little. RPBE has no dispersion, so it binds large fragments too weakly, to the slab and to each other. A star marks what is adsorbed. Energies are electronic, with no zero-point energy unless they say so. PET-MAD ran with D3 dispersion. The slab is Ir120, with its lowest 60 atoms held, in a cell of 1.82 nm² by 27.5 Å, with a dipole correction. Its k-mesh is 2×2 shifted for structures and 2×2 shifted for energies, which are extrapolated from a Gaussian smearing of 0.2 eV. Each energy had a search for lower electronic states. rev-vdW-DF2's also tested for a magnet, and the other methods have spin only where it found one. In a bond or a structure the slab's atoms are marked (s) and the layer's (l), and z is from the slab's highest atom under the layer alone. Atoms count as bonded within 1.22 times the sum of their covalent radii plus 0.1 Å, and hollows of different stacking aren't told apart. Wavenumbers are with the slab held still, so by the reduced mass the stretch of a bond to one of its atoms is too low, by up to about half where that atom is much the lighter. The layer is held still too, so the stretch of a heavy atom's bond to one of its light atoms can be several times too low. The layer's copies are spectators, and whatever the equation names is added to them. Every structure has that same count, which stay whole on the slab but are arranged anew, and its energy is taken against the layer alone, as its own search arranged it, which needn't be the lowest way. What is added can squeeze the spectators into the rest of a small cell, which can cost more than on a wide face at this coverage. Only a metal atom that is added, bare or in a complex, may bond to spectators, and not if one of its ligands is their like. Any other bond to one counts as another species, and so as another step. Whether such a layer would form, or last at a process's temperature, isn't tested here. Each reactant and product is at its lowest found, in a cell of its own with the whole layer.", "the_layer_alone_in_rev-vdW-DF2": {"copies_by_their_bonds": {"C to 1 Ir (×2); O to 1 Ir (×2)": 2, "C to 1 Ir (×3); O to 1 Ir (×2)": 1}}, "search": "The learned potential PET-MAD began 18 scans and 40 guesses with the bonds half made, tried tops in 64 further arrangements of the spectators, and refined the lowest. DFT tried 3 of its lowest paths, and a lower one may exist. Moves between sites, of the spectators too, are taken to be faster than the step.", "known_errors": ["Against 15 barriers of small molecules on Ru, Rh, Ir and NiAl, derived from measurements (three are those of functionals that match molecular beams, one of them RPBE), the mean absolute error was 0.41 eV (46% of the mean size) in rev-vdW-DF2, 0.50 (55%) in r²SCAN+rVV10, 0.35 (39%) in optB88-vdW and 0.16 (18%) in RPBE. On average rev-vdW-DF2 put the 7 from the gas 0.56 eV (77%) too low, the 5 splittings on the surface 0.29 eV (31%) too low and the 3 recombinations 0.28 eV (22%) too high. In rev-vdW-DF2, 29 differences between them of over 0.2 eV (0.87 on average) were 58% off, and 86% had the right sign. So rev-vdW-DF2 missed our pass mark (0.2 eV and 25%, with differences under 50% off and 85% right in sign). RPBE met it. Trends between faces are barely tested. No measured case had a halogen, a precursor or a large ligand, or was on Mo or a silicide.", "That check is of clean faces. Among spectators only two values were checked, water's binding among O on Ru and CO's barrier to burning among O on Rh (with 0.44 of a layer, against the measured 0.5), and the mean absolute error was 0.18 eV (20% of the mean size) in rev-vdW-DF2, 0.33 (37%) in r²SCAN+rVV10, 0.18 (21%) in optB88-vdW and 0.27 (30%) in RPBE. These are too few for a pass.", "A lower arrangement may exist. A fragment that is no step's reactant has seldom had such a start.", "Of 161 random states and tops on covered faces, a search twice as long from another seed found one lower by over 0.1 eV for 29 (18%), by 1.12 eV at most, and only a higher one for 25. It found one for 1 of the 2 that had none.", "In 14 random cases with no spin in the narrower cells, VASP's r²SCAN+rVV10 gave the saddles' heights over their two ends within 0.008 eV of this program's on average (1.0% of their mean size), and 0.04 eV at worst."], "outcome": "The top is a saddle that was converged on DFT's forces, with a negative curvature along its mode. DFT relaxations from its two sides gave the structures before and after it. Those could stop at 0.05 eV/Å, so either may be a shelf and no true minimum.", "top_above_the_reactants_eV": {"covered": {"r²SCAN+rVV10": 0.35, "optB88-vdW": 0.3, "RPBE": 0.22}, "clean": {"rev-vdW-DF2": 0.24, "r²SCAN+rVV10": 0.28, "optB88-vdW": 0.24, "RPBE": 0.2}}, "top_above_the_free_molecule_eV": {"covered": {"r²SCAN+rVV10": -0.87, "optB88-vdW": -0.74, "RPBE": -0.05, "signs": "agree"}, "clean": {"rev-vdW-DF2": -0.87, "r²SCAN+rVV10": -1.07, "optB88-vdW": -0.89, "RPBE": -0.27}}, "top_above_the_products_eV": {"covered": {"rev-vdW-DF2": 1.57, "r²SCAN+rVV10": 1.77, "optB88-vdW": 1.53, "RPBE": 1.43, "range": "0.34 eV, 22% of their mean size (0.24 eV without RPBE)"}, "clean": {"rev-vdW-DF2": 1.44, "r²SCAN+rVV10": 1.64, "optB88-vdW": 1.41, "RPBE": 1.33}}, "reaction_energy_eV": {"covered": {"rev-vdW-DF2": -1.26, "r²SCAN+rVV10": -1.42, "optB88-vdW": -1.23, "RPBE": -1.21, "range": "0.21 eV, 16% of their mean size (0.19 eV without RPBE)", "signs": "agree"}, "clean": {"rev-vdW-DF2": -1.2, "r²SCAN+rVV10": -1.36, "optB88-vdW": -1.18, "RPBE": -1.13}}, "rise_of_the_top_from_the_clean_face_eV": {"r²SCAN+rVV10": 0.2, "optB88-vdW": 0.15, "RPBE": 0.22, "signs": "agree"}, "rates": {"about": "By transition-state theory, at kT/h over the highest in free energy of the top and the two sides, with no tunnelling, diffusion or count of equivalent paths. Where two fragments meet, a constant is per site, and is to be multiplied by both coverages. The adsorbate's atoms vibrate harmonically on a rigid slab, with imaginary modes and those under 50 cm⁻¹ raised to that, which understates the entropy of what is loosely bound. They leave out the layer's own vibrations and the entropy of its arrangements.", "°C": [200, 300, 400], "forward": {"rev-vdW-DF2_zero_point_change_to_the_top_eV": -0.18, "rev-vdW-DF2_prefactor_over_the_top_at_300_°C_per_s": "4.7e+12", "log10_rate_constant_per_s": {"rev-vdW-DF2": [11.2, 11.5, 11.7], "r²SCAN+rVV10": [10.7, 11.1, 11.4], "optB88-vdW": [11.3, 11.6, 11.8], "RPBE": [12.2, 12.3, 12.4], "range": [1.5, 1.2, 1.0], "range_without_RPBE": [0.6, 0.5, 0.4]}}, "backward": {"rev-vdW-DF2_zero_point_change_to_the_top_eV": -0.07, "rev-vdW-DF2_prefactor_over_the_top_at_300_°C_per_s": "2.5e+13", "log10_rate_constant_per_s": {"rev-vdW-DF2": [-2.6, 0.2, 2.3], "r²SCAN+rVV10": [-4.8, -1.6, 0.7], "optB88-vdW": [-2.2, 0.6, 2.5], "RPBE": [-1.1, 1.5, 3.3], "range": [3.7, 3.1, 2.6], "range_without_RPBE": [2.6, 2.2, 1.8]}}, "from_the_gas": {"about": "Of an ideal gas that is trapped at every collision, and then either leaves or takes this step, on 15 sites a nm². It assumes a free way to where the path begins, which may be a ready hole in the layer, so the real chance may be orders of magnitude lower.", "collisions_per_site_and_s_at_10_Pa": [12000.0, 11000.0, 10000.0], "log10_chance_per_collision_if_the_way_in_is_free": {"rev-vdW-DF2": [0.0, 0.0, 0.0], "r²SCAN+rVV10": [0.0, 0.0, 0.0], "optB88-vdW": [0.0, 0.0, 0.0], "RPBE": [-2.0, -2.2, -2.4], "range": [2.0, 2.2, 2.4], "range_without_RPBE": [0.0, 0.0, 0.0]}}}, "in_rev-vdW-DF2": {"apart": {"HCOOH*": "O to 1 Ir", "H*": "H to 2 Ir", "HCOO*": "O to 1 Ir (×2)"}, "along_the_path": {"before": {"parting_O4–H5_Å": 1.03, "bonded": "O to 1 Ir"}, "top": {"eV_against_the_top_on_the_structures_mesh": 0.0, "parting_O4–H5_Å": 1.34, "bonded": "O to 1 Ir; H to 1 Ir"}, "after": {"eV_against_the_top_on_the_structures_mesh": -0.22, "parting_O4–H5_Å": 3.13, "bonded": "O to 1 Ir; H to 1 Ir"}}, "at_the_top": {"bonds_to_the_slab_Å": {"O1–Ir(s)": [2.08], "H5–Ir(s)": [1.76]}, "own_bonds_Å": {"O1–C2": 1.27, "C2–H3": 1.11, "C2–O4": 1.26}, "bader_charge_e": -0.24, "bader_charges_e": {"O1": -1.08, "C2": 1.58, "H3": 0.06, "O4": -1.07, "H5": 0.27}, "work_function_eV": {"the_layer_alone": 4.23, "with_it": 4.02}, "wavenumbers_cm-1": "630i 38 80 105 274 306 416 711 728 953 965 1288 1335 1584 2914", "to_the_nearest_spectators_Å": ["O1–O(l) 3.04", "O4–H(l) 3.51", "O1–C(l) 4.18"], "structure_Å": "O1 0.00 0.00 2.00; C2 0.48 0.94 2.71; H3 0.79 0.63 3.72; O4 0.64 2.16 2.42; H5 0.02 2.46 1.27; Ir(s) -0.48 0.01 -0.03; Ir(s) -1.07 2.64 -0.10; O(l) -0.03 -3.04 2.03; H(l) 2.65 4.83 3.48; C(l) -3.75 -1.75 2.61"}}, "notes": ["Some of the clean face's values are from a cell of another width."], "doubts": ["The barrier to getting through the layer from the gas has no estimate here, and may be what limits this step."], "run_times": ["a search for a fragment's layers with the learned potential PET-MAD (260 atoms): 10,130 s on 16 vCPUs (AMD EPYC).", "anneals by molecular dynamics, and relaxations with a learned potential, and not DFT (162 atoms): 131 s on one shared H100.", "relaxations with a learned potential, and not DFT (162 atoms): 2 s on one shared H100.", "rev-vdW-DF2 relaxation of a slab in our DFT code, 5 runs (162 atoms): 926 to 1,910 s each on 16 vCPUs (AMD EPYC, Intel Xeon).", "rev-vdW-DF2 single point on a slab in our DFT code, with a search for lower electronic states, 4 runs (162 to 167 atoms): 196 to 1,807 s each on 16 vCPUs (AMD EPYC, Intel Xeon).", "a search for a fragment's poses with the learned potential PET-MAD (125 atoms): 1,403 s on 16 vCPUs (Intel Xeon).", "a search for a step's saddles with the learned potential PET-MAD, 2 runs (125 to 167 atoms): 1,883 to 3,444 s each on 16 vCPUs (AMD EPYC, Intel Xeon).", "a search for a fragment's poses among spectators with the learned potential PET-MAD (167 atoms): 874 s on 16 vCPUs (Intel Xeon).", "rev-vdW-DF2 search for a saddle and its ends in our DFT code, with the learned potential PET-MAD choosing the steps (167 atoms): 5,409 s on 16 vCPUs (Intel Xeon).", "r²SCAN+rVV10 single point on a slab in our DFT code, with a search for lower electronic states, 2 runs (162 to 167 atoms): 306 to 373 s each on 16 vCPUs (AMD EPYC).", "optB88-vdW single point on a slab in our DFT code, with a search for lower electronic states, 2 runs (162 to 167 atoms): 91 to 160 s each on 16 vCPUs (AMD EPYC).", "RPBE single point on a slab in our DFT code, with a search for lower electronic states, 2 runs (162 to 167 atoms): 88 to 90 s each on 16 vCPUs (AMD EPYC).", "rev-vdW-DF2 force constants of an adsorbate by finite differences in our DFT code (167 atoms): 4,461 s on 16 vCPUs (Intel Xeon)."]}